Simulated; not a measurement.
{"formula": "ErTaO4", "space_group": "P2/c", "property": "infrared spectrum", "method": {"name": "r²SCAN, from the harmonic vibrations at Γ and the Born charges", "program": "our DFT code", "known_error": "In our tests of r²SCAN on 200 measured infrared and Raman lines of 41 crystals, half of the frequencies were within 1.6% and nine in ten within 7%, soft ones worst, but no intensity was compared with a measurement; none of those tests used our PAW files with 4f in the core."}, "notes": ["By symmetry, the optical modes are 8Ag + 10Bg, seen in Raman spectra alone; and 7Au + 8Bu, seen in infrared spectra alone.", "Only a few kinds of bond are examined in naming a mode's motion, so it may also stretch others.", "The lines are at their harmonic, transverse frequencies. Stability away from Γ wasn't calculated. Intensities are areas, averaged over directions and for a mole of the formula as it's written. A relative one has the largest as 100, and is null where symmetry forbids the line. Brackets give the direction of the field that is absorbed. Only the main shares of the kinetic energy are given.", "The values leave out spin–orbit coupling.", "The remaining notes are on the crystal's structure and ground state.", "Er is calculated as trivalent, with its 4f electrons held in the core, so their moment and levels are left out. Its PAW file is pslibrary's, regenerated with an added f projector that was set by agreement with VASP.", "The gap in r²SCAN is usually too narrow, but the 4f levels that are left out, above all Pr's and Tb's, can really lie inside a wide gap, and make the real one narrower still.", "The ground state's values with spin–orbit coupling are our DFT code's without it, plus the changes that VASP finds in r²SCAN, since our DFT code can't add it with our PAW files that hold 4f electrons in the core."], "caution": "Some of these results are doubtful; see the notes after them.", "values": {"infrared_active_lines": 15, "strongest_line_cm-1": 660, "its_intensity_km_per_mol": 1069, "total_intensity_km_per_mol": 5745, "highest_polar_longitudinal_frequency_cm-1": 833, "lines": [{"frequency_cm-1": 107, "symmetry": "Ag", "relative_intensity": null, "raman_active": true, "kinetic_energy": "Er 51%, Ta 38%"}, {"frequency_cm-1": 108, "symmetry": "Bg", "relative_intensity": null, "raman_active": true, "kinetic_energy": "Er 65%, Ta 32%"}, {"frequency_cm-1": 125, "symmetry": "Bg", "relative_intensity": null, "raman_active": true, "kinetic_energy": "Er 82%, Ta 17%"}, {"frequency_cm-1": 136, "symmetry": "Au (∥ b)", "relative_intensity": 3, "raman_active": false, "kinetic_energy": "Er 56%, Ta 39%"}, {"frequency_cm-1": 139, "symmetry": "Bu (⊥ b)", "relative_intensity": 9, "raman_active": false, "kinetic_energy": "Er 47%, O 28%, Ta 25%"}, {"frequency_cm-1": 146, "symmetry": "Bg", "relative_intensity": null, "raman_active": true, "kinetic_energy": "Ta 59%, Er 33%"}, {"frequency_cm-1": 156, "symmetry": "Bu (⊥ b)", "relative_intensity": 13, "raman_active": false, "kinetic_energy": "Er 40%, Ta 32%, O 28%"}, {"frequency_cm-1": 182, "symmetry": "Bg", "relative_intensity": null, "raman_active": true, "kinetic_energy": "Ta 50%, O 46%"}, {"frequency_cm-1": 182, "symmetry": "Ag", "relative_intensity": null, "raman_active": true, "kinetic_energy": "Er 44%, O 34%, Ta 22%"}, {"frequency_cm-1": 197, "symmetry": "Bu (⊥ b)", "relative_intensity": 30, "raman_active": false, "kinetic_energy": "O 89%"}, {"frequency_cm-1": 223, "symmetry": "Ag", "relative_intensity": null, "raman_active": true, "kinetic_energy": "O 76%, Ta 22%"}, {"frequency_cm-1": 264, "symmetry": "Bu (⊥ b)", "relative_intensity": 0, "raman_active": false, "kinetic_energy": "O 60%, Ta 21%, Er 19%"}, {"frequency_cm-1": 265, "symmetry": "Au (∥ b)", "relative_intensity": 34, "raman_active": false, "kinetic_energy": "O 95%"}, {"frequency_cm-1": 285, "symmetry": "Ag", "relative_intensity": null, "raman_active": true, "kinetic_energy": "O 86%"}, {"frequency_cm-1": 286, "symmetry": "Bg", "relative_intensity": null, "raman_active": true, "kinetic_energy": "O 52%, Ta 32%, Er 15%"}, {"frequency_cm-1": 305, "symmetry": "Bu (⊥ b)", "relative_intensity": 75, "raman_active": false, "kinetic_energy": "O 87%", "motion": "stretches Ta–O"}, {"frequency_cm-1": 320, "symmetry": "Au (∥ b)", "relative_intensity": 4, "raman_active": false, "kinetic_energy": "O 97%"}, {"frequency_cm-1": 359, "symmetry": "Bg", "relative_intensity": null, "raman_active": true, "kinetic_energy": "O 99%"}, {"frequency_cm-1": 388, "symmetry": "Au (∥ b)", "relative_intensity": 60, "raman_active": false, "kinetic_energy": "O 93%"}, {"frequency_cm-1": 418, "symmetry": "Bu (⊥ b)", "relative_intensity": 49, "raman_active": false, "kinetic_energy": "O 95%"}, {"frequency_cm-1": 420, "symmetry": "Ag", "relative_intensity": null, "raman_active": true, "kinetic_energy": "O 99%"}, {"frequency_cm-1": 433, "symmetry": "Bg", "relative_intensity": null, "raman_active": true, "kinetic_energy": "O 99%"}, {"frequency_cm-1": 510, "symmetry": "Ag", "relative_intensity": null, "raman_active": true, "kinetic_energy": "O 100%", "motion": "stretches Ta–O"}, {"frequency_cm-1": 511, "symmetry": "Bg", "relative_intensity": null, "raman_active": true, "kinetic_energy": "O 99%", "motion": "stretches Ta–O"}, {"frequency_cm-1": 539, "symmetry": "Bu (⊥ b)", "relative_intensity": 92, "raman_active": false, "kinetic_energy": "O 89%", "motion": "stretches Ta–O"}, {"frequency_cm-1": 552, "symmetry": "Au (∥ b)", "relative_intensity": 6, "raman_active": false, "kinetic_energy": "O 99%"}, {"frequency_cm-1": 621, "symmetry": "Au (∥ b)", "relative_intensity": 51, "raman_active": false, "kinetic_energy": "O 97%", "motion": "stretches Ta–O"}, {"frequency_cm-1": 660, "symmetry": "Bu (⊥ b)", "relative_intensity": 100, "raman_active": false, "kinetic_energy": "O 92%", "motion": "stretches Ta–O"}, {"frequency_cm-1": 667, "symmetry": "Bg", "relative_intensity": null, "raman_active": true, "kinetic_energy": "O 98%", "motion": "stretches Ta–O"}, {"frequency_cm-1": 673, "symmetry": "Ag", "relative_intensity": null, "raman_active": true, "kinetic_energy": "O 96%", "motion": "stretches Ta–O"}, {"frequency_cm-1": 704, "symmetry": "Bg", "relative_intensity": null, "raman_active": true, "kinetic_energy": "O 94%", "motion": "stretches Ta–O"}, {"frequency_cm-1": 801, "symmetry": "Au (∥ b)", "relative_intensity": 11, "raman_active": false, "kinetic_energy": "O 100%", "motion": "stretches Ta–O"}, {"frequency_cm-1": 820, "symmetry": "Ag", "relative_intensity": null, "raman_active": true, "kinetic_energy": "O 97%", "motion": "stretches Ta–O"}]}, "structure": {"cell": {"a": 5.077, "b": 5.405, "c": 5.265, "beta": 96.34}, "sites": [["Er", "2e", 0, 0.2344, 0.25], ["Ta", "2f", 0.5, 0.6978, 0.25], ["O", "4g", 0.2495, 0.0802, 0.596], ["O", "4g", 0.2655, 0.4375, 0.9913]], "relaxed_in": "r²SCAN", "starting_structure": "a calculated one from the Materials Project"}, "ground_state": {"method": "r²SCAN", "program": "our DFT code", "energy_above_hull_meV_per_atom": 0, "magnetic_order_without_4f_moments": "none"}, "notes_on_the_results": {"notes": ["The second strongest line, at 539 cm⁻¹, is 92% as strong as the strongest, so a small error could make them change places.", "The Born charges, as means over directions and each element's atoms, are 4.17 for Er, 5.52 for Ta and −2.42 for O. A line's dipole needn't follow from the mean Born charges, since their principal values run from −4.02 to −1.26 for O."]}, "run_times": {"this_property": ["Our DFT code, r²SCAN DFPT Γ-point phonons, permittivity and Born charges with their ground state (12 atoms, 72 k-points, 288-point k-mesh for the field's response in a reduced basis, 8×8×8 k-mesh for the sum of the electric susceptibility): 3.7 min on 16 vCPUs (AMD EPYC)."]}}